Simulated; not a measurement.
{"material": "amorphous Ba₀.₅Si₀.₅O₀.₉₁N₀.₃₉ on GaN", "family": "amorphous insulators on GaN and silicon carbide", "design": {"channel": "GaN", "host": "Si", "guest": "Ba", "share": 0.5, "nitrogen": 0.3}, "what": "one cell of amorphous Ba₀.₅Si₀.₅O₀.₉₁N₀.₃₉", "formula": "Ba23N18O42Si23", "method": "Quenched from the melt with the learned potential PET-MAD, which also gave the vibrations, and relaxed with its cell in r²SCAN (our DFT code). The gap with vibrations is from one snapshot, so its difference from the gap at rest is noisy. A gap is at Γ. It passes over one filled level for every 20 anions, and up to as many empty ones that are spread over fewer than ten atoms. The optical permittivity is from r²SCAN in VASP.", "check_against_measurements": {"summary": "Barriers for holes were compared with 18 photoemission values from three groups, mostly of simple oxides on GaN. A change of insulator within one group's values was 0.63 eV off, against 1.03 eV for predicting no change, but among the metal oxides alone it was hardly better than predicting no change. Barriers for electrons failed the same check (1.6 eV off, no better than no change), and oxynitrides, the interface's own dipole and the other properties are unchecked.", "properties": {"barrier for holes": {"bar": "missed, with an error in a change of 0.63 eV, where 0.5 was allowed and predicting no change gives 1.03", "least_change_taken_as_resolved": "0.65 eV"}}, "failed": {"barrier for electrons": "an error in a change of 1.63 eV, against a bar of 0.50 and 1.60 for predicting no change"}}, "known_limit": "Against 12 measured cases on GaN and SiC, ten of this method's conduction edges were within about 0.8 eV, as often high as low. MgO's was about 3 eV too low, and that of an oxide of Al and Ti 1.5 eV too high. So a change in the barrier for electrons between insulators was no better than predicting none.", "caveats": ["By our own rule, a cell is partly crystallised if its cations' strongest Bragg peak is over half a perfect crystal's. Glassy ones have 0.15 to 0.4 of it, and some lie between.", "The hybrid's gaps of these glasses can miss those of real films by about 2 eV either way. Silica's is 9.9 eV against a measured 8.9 (Afanas'ev and Stesmans, 2000), and MgO's barriers on GaN are 2.3 eV for holes and 0.1 for electrons, against a measured 1.2 and 2.8 (Supardan and colleagues, 2019)."], "quench_ps": 14.1, "partly_crystallised": false, "density_g_cm3": 4.198, "optical_permittivity_zz": 3.203, "gap_ev": {"r2scan": 2.679, "hse06": 3.434, "dielectric_dependent_pbe0": 4.613, "dielectric_dependent_pbe0_with_vibrations": 4.469}, "cations": {"Ba": {"anions_around": 5.652, "median_bond_angstrom": 2.767}, "Si": {"anions_around": 4.0, "median_bond_angstrom": 1.683}}, "largest_force_left_ev_angstrom": 0.044, "structure_from_learned_potential": {"lattice_angstrom": [[12.342, 0.0, 0.0], [0.0, 12.342, 0.0], [0.0, 0.0, 12.342]], "sites_fractional": [["Ba", 0.8438, 0.7233, 0.3649], ["O", 0.7597, 0.4187, 0.1753], ["O", 0.6246, 0.9291, 0.7274], ["Ba", 0.0559, 0.1696, 0.6894], ["Si", 0.3731, 0.236, 0.6929], ["O", 0.081, 0.5997, 0.2349], ["N", 0.5518, 0.4622, 0.1756], ["Si", 0.6495, 0.3772, 0.2342], ["O", 0.7149, 0.868, 0.4278], ["O", 0.8378, 0.6213, 0.1742], ["O", 0.5379, 0.7934, 0.8836], ["O", 0.7453, 0.2235, 0.5876], ["O", 0.2603, 0.6623, 0.3398], ["N", 0.502, 0.1872, 0.7307], ["Si", 0.563, 0.5445, 0.2913], ["Ba", 0.4811, 0.0304, 0.5815], ["Si", 0.2039, 0.1389, 0.2467], ["O", 0.765, 0.5355, 0.9491], ["Ba", 0.0065, 0.2842, 0.3267], ["Ba", 0.6886, 0.0802, 0.8557], ["O", 0.8678, 0.4967, 0.3462], ["Ba", 0.2047, 0.7187, 0.027], ["Ba", 0.2092, 0.1696, 0.9837], ["Si", 0.4379, 0.4903, 0.0955], ["Si", 0.1597, 0.5661, 0.3324], ["O", 0.622, 0.6583, 0.2849], ["O", 0.6346, 0.4467, 0.3521], ["Si", 0.0575, 0.5261, 0.1169], ["N", 0.8554, 0.939, 0.8641], ["O", 0.8139, 0.18, 0.3816], ["N", 0.4757, 0.168, 0.9601], ["O", 0.0305, 0.3482, 0.8555], ["Ba", 0.253, 0.939, 0.7268], ["Ba", 0.6366, 0.6686, 0.0534], ["N", 0.6425, 0.2449, 0.2501], ["Si", 0.893, 0.815, 0.9145], ["O", 0.7599, 0.2727, 0.7998], ["N", 0.2463, 0.0088, 0.5287], ["N", 0.1852, 0.2637, 0.187], ["Si", 0.7877, 0.319, 0.6774], ["Ba", 0.9171, 0.5287, 0.5373], ["O", 0.8388, 0.7764, 0.0308], ["Ba", 0.5489, 0.7299, 0.4841], ["Ba", 0.5635, 0.3578, 0.8491], ["Si", 0.8036, 0.5875, 0.8383], ["Si", 0.258, 0.143, 0.4837], ["O", 0.4452, 0.9855, 0.8242], ["Ba", 0.318, 0.932, 0.3342], ["N", 0.3011, 0.1542, 0.786], ["O", 0.8401, 0.1619, 0.1685], ["Si", 0.5185, 0.8769, 0.7854], ["Ba", 0.4527, 0.1775, 0.1651], ["Ba", 0.5589, 0.3313, 0.5176], ["O", 0.1045, 0.5351, 0.4435], ["Ba", 0.24, 0.4075, 0.5397], ["O", 0.701, 0.0315, 0.2747], ["N", 0.0311, 0.8386, 0.9146], ["O", 0.3666, 0.3684, 0.719], ["O", 0.362, 0.3791, 0.1139], ["O", 0.4442, 0.8238, 0.6871], ["N", 0.7094, 0.424, 0.6386], ["O", 0.0914, 0.4771, 0.6951], ["N", 0.2967, 0.1374, 0.3488], ["N", 0.3901, 0.6064, 0.1535], ["N", 0.1735, 0.4696, 0.0736], ["O", 0.6684, 0.0669, 0.4801], ["N", 0.3544, 0.218, 0.5569], ["O", 0.7281, 0.6403, 0.5569], ["O", 0.1426, 0.2154, 0.4995], ["Si", 0.651, 0.9718, 0.3833], ["N", 0.254, 0.468, 0.2886], ["Si", 0.345, 0.5764, 0.2771], ["Si", 0.9963, 0.9593, 0.849], ["Si", 0.7484, 0.1584, 0.261], ["O", 0.8542, 0.7133, 0.8325], ["Si", 0.2351, 0.3897, 0.1676], ["Si", 0.9883, 0.4151, 0.7507], ["O", 0.2404, 0.655, 0.8371], ["O", 0.523, 0.9461, 0.378], ["O", 0.6937, 0.6013, 0.7633], ["O", 0.9053, 0.5209, 0.7826], ["O", 0.4667, 0.5079, 0.9692], ["O", 0.9607, 0.7989, 0.1978], ["O", 0.4492, 0.5576, 0.3626], ["Ba", 0.4392, 0.6325, 0.7883], ["Ba", 0.8094, 0.8565, 0.6473], ["O", 0.5393, 0.5598, 0.6147], ["N", 0.9659, 0.4322, 0.1561], ["Si", 0.8626, 0.4938, 0.2173], ["N", 0.9225, 0.3384, 0.6585], ["Ba", 0.9715, 0.9959, 0.123], ["O", 0.9654, 0.7663, 0.5418], ["Ba", 0.2265, 0.4487, 0.8685], ["Ba", 0.869, 0.3332, 0.9973], ["Si", 0.669, 0.5529, 0.6383], ["Ba", 0.0428, 0.9498, 0.4769], ["N", 0.013, 0.6312, 0.0389], ["O", 0.0426, 0.0684, 0.9082], ["O", 0.084, 0.0859, 0.2814], ["O", 0.0371, 0.9571, 0.7215], ["Ba", 0.0647, 0.6934, 0.7395], ["Si", 0.4333, 0.1245, 0.8401], ["O", 0.2522, 0.0526, 0.1537], ["Si", 0.7847, 0.1308, 0.5033], ["Si", 0.9257, 0.7061, 0.111], ["O", 0.8794, 0.0579, 0.5512]]}, "structure_after_r2scan": {"lattice_angstrom": [[12.684, -0.072, 0.029], [-0.072, 12.035, 0.138], [0.029, 0.138, 12.255]], "sites_fractional": [["Ba", 0.8326, 0.7304, 0.363], ["O", 0.7562, 0.4219, 0.1758], ["O", 0.6287, 0.9343, 0.7282], ["Ba", 0.074, 0.1759, 0.6981], ["Si", 0.3698, 0.2387, 0.693], ["O", 0.0905, 0.6083, 0.2303], ["N", 0.5474, 0.4591, 0.1719], ["Si", 0.6465, 0.3748, 0.2295], ["O", 0.6984, 0.8652, 0.4328], ["O", 0.8349, 0.6244, 0.1746], ["O", 0.5442, 0.7897, 0.8837], ["O", 0.7529, 0.2196, 0.5872], ["O", 0.2642, 0.6639, 0.341], ["N", 0.4988, 0.1996, 0.7292], ["Si", 0.5572, 0.5408, 0.2888], ["Ba", 0.4811, 0.0343, 0.5815], ["Si", 0.1995, 0.1331, 0.2491], ["O", 0.7671, 0.5304, 0.951], ["Ba", 0.0058, 0.2805, 0.3344], ["Ba", 0.6945, 0.0739, 0.8651], ["O", 0.8581, 0.5003, 0.3516], ["Ba", 0.1945, 0.7285, 0.0285], ["Ba", 0.2138, 0.1739, 0.984], ["Si", 0.435, 0.4905, 0.094], ["Si", 0.162, 0.5688, 0.3306], ["O", 0.615, 0.6583, 0.2827], ["O", 0.6277, 0.4404, 0.3494], ["Si", 0.054, 0.5277, 0.1205], ["N", 0.8641, 0.9445, 0.8545], ["O", 0.8091, 0.184, 0.3738], ["N", 0.4774, 0.1702, 0.9621], ["O", 0.0357, 0.3461, 0.857], ["Ba", 0.2615, 0.9282, 0.7346], ["Ba", 0.6403, 0.6686, 0.0515], ["N", 0.6408, 0.2381, 0.2377], ["Si", 0.8959, 0.8187, 0.9119], ["O", 0.7636, 0.2675, 0.8022], ["N", 0.2556, 0.9979, 0.5327], ["N", 0.1792, 0.2612, 0.189], ["Si", 0.7949, 0.3148, 0.6786], ["Ba", 0.9192, 0.5342, 0.5376], ["O", 0.8384, 0.7815, 0.0283], ["Ba", 0.5457, 0.7264, 0.4841], ["Ba", 0.5723, 0.3575, 0.8571], ["Si", 0.808, 0.5854, 0.8397], ["Si", 0.2609, 0.1357, 0.4845], ["O", 0.4534, 0.9861, 0.8245], ["Ba", 0.317, 0.9199, 0.3369], ["N", 0.3067, 0.1481, 0.7883], ["O", 0.8379, 0.1612, 0.1601], ["Si", 0.5252, 0.8775, 0.785], ["Ba", 0.4487, 0.177, 0.17], ["Ba", 0.5651, 0.3314, 0.5295], ["O", 0.1036, 0.5357, 0.4407], ["Ba", 0.2395, 0.4055, 0.5339], ["O", 0.7038, 0.0248, 0.2712], ["N", 0.0306, 0.8412, 0.9171], ["O", 0.3496, 0.3724, 0.7165], ["O", 0.3539, 0.3799, 0.1125], ["O", 0.4533, 0.8239, 0.6864], ["N", 0.7202, 0.4231, 0.6385], ["O", 0.0898, 0.4818, 0.6948], ["N", 0.2937, 0.1318, 0.3474], ["N", 0.3891, 0.6074, 0.1525], ["N", 0.1658, 0.4703, 0.074], ["O", 0.6629, 0.0725, 0.474], ["N", 0.3524, 0.2166, 0.5563], ["O", 0.7259, 0.645, 0.5542], ["O", 0.1462, 0.2053, 0.5], ["Si", 0.6436, 0.9735, 0.3809], ["N", 0.2511, 0.4673, 0.2881], ["Si", 0.3442, 0.5749, 0.2768], ["Si", 0.0021, 0.9642, 0.8469], ["Si", 0.7474, 0.1565, 0.2531], ["O", 0.8588, 0.7137, 0.8325], ["Si", 0.2299, 0.3898, 0.1673], ["Si", 0.9905, 0.4144, 0.7519], ["O", 0.2404, 0.6729, 0.8326], ["O", 0.5182, 0.9525, 0.3718], ["O", 0.7026, 0.6022, 0.7634], ["O", 0.9074, 0.5174, 0.787], ["O", 0.4644, 0.5079, 0.9665], ["O", 0.9579, 0.8025, 0.1963], ["O", 0.4459, 0.5507, 0.3616], ["Ba", 0.4363, 0.6305, 0.7879], ["Ba", 0.8018, 0.853, 0.6441], ["O", 0.5477, 0.5512, 0.6226], ["N", 0.963, 0.4345, 0.1677], ["Si", 0.8576, 0.4946, 0.2222], ["N", 0.927, 0.3348, 0.6611], ["Ba", 0.9787, 0.0014, 0.1224], ["O", 0.9607, 0.7627, 0.5451], ["Ba", 0.222, 0.4584, 0.868], ["Ba", 0.8752, 0.3362, 0.9994], ["Si", 0.6757, 0.5523, 0.6401], ["Ba", 0.0467, 0.9531, 0.4859], ["N", 0.0075, 0.6323, 0.0395], ["O", 0.048, 0.0745, 0.9072], ["O", 0.0826, 0.0806, 0.2893], ["O", 0.0494, 0.9615, 0.7211], ["Ba", 0.0605, 0.7, 0.7366], ["Si", 0.437, 0.1272, 0.8407], ["O", 0.2415, 0.0459, 0.1534], ["Si", 0.7814, 0.1287, 0.4964], ["Si", 0.9226, 0.7091, 0.1097], ["O", 0.87, 0.0453, 0.536]]}, "run_times": ["r²SCAN and HSE06 on the channel's crystal in our DFT code (4 atoms): 11 s on 16 vCPUs (Intel Xeon).", "melt, quench and vibrations of the glass with PET-MAD, 6 runs (106 atoms): 1,385 to 3,229 s each on 4 vCPUs (AMD EPYC).", "r²SCAN relaxation of the glass in our DFT code, 6 runs (106 atoms): 130 to 795 s each on 16 vCPUs (AMD EPYC, Intel Xeon).", "levels of the glass in our DFT code, once with HSE06 and twice with dielectric-dependent PBE0, 6 runs (106 atoms): 310 to 384 s each on 16 vCPUs (Intel Xeon).", "melt and quench of the insulator on the channel with PET-MAD, 10 runs (291 atoms): 984 to 1,784 s each on 16 vCPUs (AMD EPYC, Intel Xeon).", "r²SCAN relaxation of the stack in our DFT code, 10 runs (381 atoms): 373 to 1,045 s each on 16 vCPUs (AMD EPYC, Intel Xeon)."]}